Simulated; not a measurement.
{"material": "amorphous Zn₆₅Ge₂₅W₁₀ oxide", "nominal_atomic_percent": {"Ge": 10.2, "O": 59.18, "W": 4.08, "Zn": 26.53}, "how_its_cells_were_made": "The learned potential PET-MAD-S 1.6 cooled 6 melts of about 98 atoms (starting temperature 3000 to 3900 K) at 66 to 86 K/ps, with its pressure corrected to DFT's, to 45% of their starting temperature, and then to 300 K in a few ps. VASP, in r²SCAN+rVV10 without spin, then relaxed each glass's atoms and volume at 0 K. Springs kept the hot anions from pairing. So fast a quench leaves more disorder than a real glass has, and the composition may really crystallise or unmix.", "cell": "Number 6 of 6. One cell's values scatter about the glass's.", "atoms_in_the_cell": {"Ge": 10, "O": 58, "W": 4, "Zn": 26}, "structure": {"method": "A learned potential's quench, last relaxed in r²SCAN+rVV10 by our DFT code.", "cubic_cell_side_angstrom": 10.699, "positions_angstrom": {"Ge": [[6.79, 9.41, 9.09], [0.62, 10.63, 2.58], [3.54, 0.74, 2.8], [3.96, 10.25, 5.77], [4.81, 2.48, 6.18], [8.62, 8.5, 6.51], [6.55, 3.46, 3.89], [9.29, 8.95, 0.17], [3.82, 3.88, 2.52], [6.77, 5.04, 9.68]], "O": [[4.2, 6.65, 6.15], [6.07, 3.45, 10.07], [10.1, 9.59, 7.05], [9.53, 10.57, 10.15], [10.21, 6.91, 3.52], [3.71, 1.13, 6.41], [8.54, 5.03, 9.57], [0.08, 9.32, 1.52], [5.54, 3.75, 2.45], [6.12, 2.4, 7.32], [3.56, 3.72, 6.32], [6.47, 0.16, 10.01], [5.75, 8.87, 0.92], [7.13, 7.4, 6.28], [0.51, 4.17, 7.4], [8.64, 2.05, 8.48], [8.19, 3.39, 3.48], [0.81, 1.18, 7.88], [4.88, 0.83, 1.68], [6.01, 4.6, 5.12], [7.92, 8.3, 9.82], [3.38, 1.84, 9.19], [8.64, 4.27, 6.51], [8.34, 9.09, 4.85], [3.51, 10.27, 4.06], [8.25, 8.89, 1.68], [3.04, 3.87, 0.95], [10.53, 1.49, 2.33], [1.63, 6.63, 1.7], [6.11, 6.1, 0.21], [8.79, 6.13, 1.34], [3.23, 5.22, 3.42], [10.53, 7.92, 10.13], [2.21, 0.15, 1.83], [2.02, 7.49, 4.27], [1.73, 7.15, 7.85], [5.6, 9.64, 5.79], [6.41, 10.09, 3.32], [6.09, 5.51, 8.12], [8.64, 1.14, 5.41], [2.98, 9.24, 6.77], [0.49, 5.13, 10.19], [7.64, 9.77, 7.58], [0.91, 1.95, 10.62], [5.24, 8.58, 8.76], [3.31, 4.97, 9.16], [5.69, 2.0, 4.64], [0.91, 4.93, 4.77], [7.74, 0.9, 1.49], [2.99, 2.4, 3.14], [3.03, 7.59, 10.38], [0.57, 1.98, 5.04], [0.25, 4.48, 2.12], [9.09, 3.25, 0.6], [2.0, 10.01, 9.69], [0.22, 9.92, 4.09], [6.01, 6.97, 3.25], [9.66, 7.08, 6.83]], "W": [[1.79, 1.06, 9.34], [1.13, 6.2, 3.42], [9.81, 4.85, 0.66], [6.41, 10.42, 1.58]], "Zn": [[6.8, 1.9, 9.2], [1.61, 3.26, 5.95], [6.57, 8.26, 4.42], [9.48, 8.69, 3.29], [10.59, 0.32, 5.72], [1.25, 2.81, 1.7], [7.97, 2.46, 6.6], [9.41, 1.38, 0.62], [4.15, 3.43, 9.99], [7.07, 7.06, 1.66], [2.5, 5.71, 0.18], [2.95, 8.57, 8.66], [9.4, 0.29, 8.24], [2.4, 7.47, 6.1], [0.01, 7.95, 8.23], [5.41, 7.88, 6.98], [10.2, 5.34, 6.08], [9.53, 3.8, 8.32], [4.77, 6.02, 4.37], [7.2, 5.48, 6.47], [1.47, 8.35, 0.52], [4.9, 7.52, 10.5], [7.09, 0.16, 5.06], [4.25, 5.19, 7.47], [1.54, 5.31, 8.45], [9.66, 2.39, 4.1]]}}, "density": {"method": "The volume that VASP's r²SCAN+rVV10 gave after the learned potential's quench.", "known_error": "It was 4% from the measured density (root mean square) in 45 oxide glasses and dense films.", "g_per_cm3": 5.54}, "thermal_conductivity": {"method": "Calculated by the harmonic theory of Allen and Feldman, in r²SCAN+rVV10 without spin, by our plane-wave PAW DFT code. That relaxed the cell's atoms again at its volume, to 0.003 eV/Å, and found its force constants by perturbation theory, at 500 eV and Γ. They were interpolated to 4×4×4 wavevectors, with the long-ranged forces of the Born charges. A mode's diffusivity sums its couplings to the others by the heat flux, and we gave that sum's delta function a Gaussian's standard deviation of 0.99 meV, which is four spacings of the lower half of the modes. The modes have Bose–Einstein statistics, and the structure is frozen at every temperature. Anharmonicity, the long free paths of sound waves, any electrons' heat and a film's interfaces are left out.", "known_error": "It usually reads low, and it failed its check on films. For about 55 bulk oxide glasses at room temperature, it gave a median 0.8 of the measured value, and 0.65 to 1.1 for eight in ten. About a quarter of those were measured as diffusivities, which we multiplied by our own heat capacities. For 19 oxide and nitride films the median was 0.8 too, but that range was 0.5 to 1.6, and it predicted the changes between one laboratory's films no better than assuming none. In–Zn and In–Ga–Zn oxides read 0.45 to 0.75, and no oxide of Hf or Zr could be checked. Other temperatures are nearly unchecked, and the cold values can be much lower still, as Si₃N₄'s was at 100 K.", "at_300_k_w_per_m_k": 0.658, "along_x_y_and_z_at_300_k_w_per_m_k": [0.659, 0.647, 0.666], "by_temperature_w_per_m_k": {"100 K": 0.406, "150 K": 0.514, "200 K": 0.581, "250 K": 0.626, "300 K": 0.658, "400 K": 0.697, "500 K": 0.718, "600 K": 0.732}}, "dielectric_response": {"method": "Perturbation theory in r²SCAN+rVV10 by our DFT code, on a shifted 2×2×2 mesh, with the ions' part from the harmonic modes at Γ. One soft mode can dominate that part in a cell.", "known_error": "These weren't themselves checked against measurements. In 356 oxide cells both constants were a median 2% above those of a method in VASP, whose static constant erred by about 25% against measured oxides. That one was 1.6 to 1.8 times too high for five of nine films with much La or Zr, and only 0.4 to 0.6 of the four highest measured constants, those of Nb₂O₅, SrTa₂O₆, LaLuO₃ and a bismuth borate.", "electronic_dielectric_constant": 3.74, "static_dielectric_constant": 11.3, "mean_born_charges_e": {"Ge": 3.35, "O": -1.92, "W": 5.09, "Zn": 2.2}}, "run_times": ["r²SCAN+rVV10 relaxation, perturbation theory with a field and Allen–Feldman sums in our DFT code (98 atoms): 616 s on 16 vCPUs (AMD EPYC)."]}